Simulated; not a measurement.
{"formula": "Mn3(SeO3)3·H2O", "space_group": "P-1", "property": "relaxed structure and formation energy", "method": {"name": "r²SCAN+U (U = 1.7 eV on Mn)", "program": "dft", "known_error": "On oxides and halides with a U in our tests, it missed measured formation enthalpies by 0.03 eV per atom and volumes by 1% on average. Its competing phases and elements may have used any of our builds. Put on one zero, their energies agreed within 0.13 meV per atom in nine of ten, but about one magnetic run in fifty ended in another state."}, "notes": ["The hull is built from a list of measured and predicted phases of these elements, in the same method. Most of those were relaxed by a learned potential and then loosely by DFT, which in a few left the potential's cell as it was.", "The energies of the metals with a U, and of O₂, F₂ and Cl₂, each have a shift that is fitted to measured formation enthalpies.", "A label such as Mn1 counts that element's sites, in the structure's order.", "The formation energy is relative to Mn's fitted energy, H₂ molecules, trigonal Se and O₂'s fitted energy.", "Our list of phases has no other structure of this formula, so none was compared.", "Its gap is called direct or indirect in the zone of the magnetic cell, which is twice as large as the crystal's primitive cell and folds its bands.", "In our tests on oxides of divalent Mn or Ni, the gap in r²SCAN with a U was mostly too narrow, by up to 1.8 eV.", "r²SCAN+U can choose the wrong magnetic order, or give one to a crystal that really has none."], "structure": {"cell": {"a": 8.317, "b": 8.334, "c": 9.012, "alpha": 65.57, "beta": 68.66, "gamma": 68}, "sites": [["Mn", "1a", 0, 0, 0], ["Mn", "1h", 0.5, 0.5, 0.5], ["Mn", "2i", 0.0358, 0.6569, 0.7984], ["Mn", "2i", 0.1705, 0.304, 0.578], ["H", "2i", 0.1364, 0.9687, 0.2959], ["H", "2i", 0.1946, 0.0465, 0.396], ["Se", "2i", 0.2115, 0.5744, 0.2182], ["Se", "2i", 0.3312, 0.8367, 0.6891], ["Se", "2i", 0.3364, 0.2184, 0.8984], ["O", "2i", 0.0574, 0.4449, 0.3353], ["O", "2i", 0.0662, 0.7767, 0.2387], ["O", "2i", 0.1457, 0.8185, 0.8559], ["O", "2i", 0.1525, 0.0779, 0.2959], ["O", "2i", 0.1551, 0.3856, 0.9584], ["O", "2i", 0.2518, 0.0457, 0.946], ["O", "2i", 0.2675, 0.0474, 0.5513], ["O", "2i", 0.2939, 0.7028, 0.6097], ["O", "2i", 0.3195, 0.497, 0.3717], ["O", "2i", 0.3579, 0.3053, 0.6844]], "relaxed_in": "r²SCAN+U (U = 1.7 eV on Mn)", "before_relaxation": {"source": "a measured one from the Crystallography Open Database", "space_group": "P-1", "cell": {"a": 8.266, "b": 8.35, "c": 9.008, "alpha": 65.24, "beta": 68.82, "gamma": 67.77}, "sites": [["Mn", "1a", 0, 0, 0], ["Mn", "1h", 0.5, 0.5, 0.5], ["Mn", "2i", 0.0363, 0.6587, 0.7979], ["Mn", "2i", 0.1716, 0.301, 0.5821], ["H", "2i", 0.109, 0.981, 0.309], ["H", "2i", 0.192, 0.026, 0.398], ["Se", "2i", 0.2124, 0.5716, 0.219], ["Se", "2i", 0.3334, 0.835, 0.6904], ["Se", "2i", 0.3375, 0.2193, 0.9], ["O", "2i", 0.0585, 0.444, 0.3333], ["O", "2i", 0.0683, 0.7738, 0.2355], ["O", "2i", 0.1488, 0.8181, 0.856], ["O", "2i", 0.154, 0.0748, 0.2978], ["O", "2i", 0.1574, 0.3864, 0.9592], ["O", "2i", 0.2529, 0.0484, 0.9468], ["O", "2i", 0.2717, 0.046, 0.554], ["O", "2i", 0.2951, 0.705, 0.6093], ["O", "2i", 0.3185, 0.496, 0.3733], ["O", "2i", 0.3598, 0.3064, 0.6875]]}}, "values": {"formation_energy_eV_per_atom": -1.396, "energy_above_hull_meV_per_atom": 0, "band_gap_eV": 2.99, "gap_is_direct": false, "least_direct_gap_eV": 3.03, "density_g_per_cm3": 3.66, "volume_Å3_per_atom": 14.19, "magnetic_order": "antiferromagnetic", "kind_of_order_is_decided_in_this_method": true, "net_moment_μB_per_formula_unit": 0.0, "dimensions_of_bonding": 3, "is_polar": false, "nearest_neighbours_Å": {"H–O": 0.97, "Se–O": 1.67, "Mn–O": 2.07}, "neighbours": {"Mn1 and Mn2": "6 O at 2.11 to 2.27 Å [MnO₆ octahedron, angles 76 to 104°]", "Mn3": "6 O at 2.17 to 2.25 Å [MnO₆ octahedron, angles 69 to 102°]", "Mn4": "6 O at 2.07 to 2.43 Å", "H1": "1 O at 0.97 Å, facing 1 O at 2.18 Å (O–H···O 164°)", "H2": "1 O at 0.98 Å, facing 1 O at 1.72 Å (O–H···O 166°)", "Se1, Se2 and Se3": "3 O at 1.67 to 1.74 Å [SeO₃ trigonal pyramid]", "O1": "1 Se at 1.74 Å and 3 Mn (1 at 2.19, 1 at 2.36 and 1 at 2.43 Å)", "O2, O3, O5, O8, O9 and O10": "1 Se at 1.69 to 1.72 Å and 2 Mn at 2.11 to 2.27 Å", "O4": "2 H at 0.97 and 0.98 Å (108° apart) and 1 Mn at 2.21 Å", "O6 and O7": "1 Se at 1.67 to 1.70 Å and 1 Mn at 2.07 to 2.11 Å (Se–O–Mn 131 to 139°)"}, "shortest_distances_of_other_pairs_Å": {"Mn–Mn": 3.42}, "lowest_mixture_of_other_formulas": [{"formula": "MnSeO3", "space_group": "P2_1/c", "share_of_atoms": 0.833, "formation_energy_eV_per_atom": -1.451, "structure_is_from": "the Materials Project"}, {"formula": "H2O", "space_group": "Cmc2_1", "share_of_atoms": 0.167, "formation_energy_eV_per_atom": -1.094, "structure_is_from": "the Materials Project"}], "energy_above_that_mixture_meV_per_atom": -5}, "measured": ["Measured at an unlisted temperature: a = 8.266 Å, b = 8.350 Å, c = 9.008 Å, α = 65.24°, β = 68.82° and γ = 67.77° (Larrañaga et al., Journal of the Chemical Society Dalton Transactions, 2002; COD 7011991). The relaxed volume is 0.7% larger. In the measured cell, the relaxed fractional coordinates put every atom but H within 0.05 Å of its measured place, and every H within 0.23 Å. A measured place of H is often rough, above all where it was found with X-rays, which hardly see H and put it too near the atom that it is bonded to.", "The measured magnetic order is antiferromagnetic, doubling the 8.26 and 8.99 Å axes, at 2 K, by neutron diffraction, on a powder (Taddei et al., arXiv:1910.08175, 2019).", "The measured Néel temperature is about 15 K, by magnetic susceptibility and neutron diffraction (Taddei et al., arXiv:1910.08175, 2019).", "The measured Weiss temperature is −52 K, from a fit above 100 K, by magnetic susceptibility (Taddei et al., arXiv:1910.08175, 2019).", "A real order can be non-collinear, or repeat over a longer distance than any of the few arrangements that are calculated.", "Measured: volume 14.10 Å³/atom (diffraction).", "Measured: volume 14.09 Å³/atom (293 K, diffraction)."], "notes_on_the_results": {"notes": ["DFT reaches this structure both by itself and after a learned potential has taken the relaxation's first steps. No distortion of lower symmetry was looked for, except any that an order of spins or orbitals brings, so the crystal may be unstable against one.", "Through its 6 O, each Mn shares edges with 0 to 2 Mn and 0 to 2 Se, and corners with 2 to 4 Mn (Mn–O–Mn 112 to 133°) and 2 to 6 Se. Through its 3 O, Se1 shares edges with 2 Mn, and corners with 3 Mn. Through its 3 O, Se2 shares an edge with 1 Mn, and corners with 3 Mn. Through its 3 O, Se3 shares corners with 5 Mn.", "The relaxed crystal is itself among the listed phases, one from the Materials Project, and the Materials Project or the COD lists a sample in its space group.", "Occupations of the d shells' natural orbitals, out of 1 for each spin, with U = 1.7 eV on Mn: Mn1, majority 1.00 × 2, 0.99 × 2, 0.98 and minority 0.10, 0.08, 0.03 × 2, 0.02; Mn2, majority 1.00 × 2, 0.99 × 2, 0.98 and minority 0.09, 0.07, 0.03, 0.02 × 2; Mn3, majority 1.00 × 3, 0.99 × 2 and minority 0.08 × 2, 0.03, 0.02 × 2; Mn4, majority 1.00 × 2, 0.99 × 2, 0.98 and minority 0.08, 0.07, 0.04, 0.03, 0.02."]}, "run_times": {"relaxation_and_ground_state": ["The learned potential PET-OMat, first guess at the structure, which DFT may not use (36 atoms): 23 s on 4 vCPUs (AMD EPYC).", "r²SCAN+U single point, 54 runs (spin-polarised): from 12 s (36 atoms, 3×3×3 k-mesh, light settings) to 1.9 min (72 atoms, 48 k-points) on 16 vCPUs (AMD EPYC), summing to 27 min.", "r²SCAN+U relaxation, 2 runs (36 atoms, spin-polarised): 35 s (18 k-points, 7 steps) and 52 s (3×3×3 k-mesh, 8 steps) on 16 vCPUs (AMD EPYC).", "r²SCAN+U single point with band energies, 2 runs (72 atoms, 48 k-points, spin-polarised): 2.7 min (bands at 51 k-points) and 3.5 min (bands at 73 k-points) on 16 vCPUs (AMD EPYC).", "Together these used 9.3 vCPU-hours."]}}